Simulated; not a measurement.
{"formula": "TiMnRuAl", "space_group": "F-43m", "property": "band gap", "method": {"name": "HSE06, without phonons or spin–orbit coupling", "program": "dft", "known_error": "In our tests HSE06 closed several narrow gaps, of up to 0.3 eV, and an optical one of 0.75 eV. A zero can also be false where the real crystal has a lower symmetry."}, "notes": ["The remaining notes are on the crystal's structure and ground state.", "r²SCAN can give a metal moments that are too large, or that the real one lacks, and can choose the wrong order."], "caution": "The crystal's structure or ground state is in some doubt; see the notes after the results.", "structure": {"cell": {"a": 6.07}, "sites": [["Ti", "4a", 0, 0, 0], ["Mn", "4c", 0.25, 0.25, 0.25], ["Ru", "4d", 0.75, 0.75, 0.75], ["Al", "4b", 0.5, 0.5, 0.5]], "relaxed_in": "r²SCAN", "starting_structure": "a calculated one from the Open Quantum Materials Database"}, "values": {"band_gap_eV": 0.0}, "ground_state": {"method": "r²SCAN", "program": "dft", "energy_above_hull_meV_per_atom": 16, "band_gap_eV": 0.0, "magnetic_order": "antiferromagnetic"}, "notes_on_the_results": {"notes": ["The bands touch, cross or nearly do, so any gap is under 0.05 eV.", "The band edges aren't followed once the gap has closed, so how far the bands overlap or have crossed is unknown.", "The remaining notes are on the crystal's structure and ground state.", "In its magnetic order, a distortion shifts atoms by up to 0.02 Å, which is averaged out in the structure that is given."]}, "run_times": {"this_property": ["HSE06 single point with band energies (16 atoms, 100 k-points, bands at 9 k-points, spin-polarised): 2.2 min on 16 vCPUs (AMD EPYC).", "HSE06 single point (16 atoms, 100 k-points, spin-polarised): 56 s on 16 vCPUs (AMD EPYC).", "Together these used 51 vCPU-minutes."]}}